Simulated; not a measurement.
{"formula": "SrFe3(P2O7)2", "space_group": "P2_1/c", "property": "band gap", "method": {"name": "HSE06, without phonons or spin–orbit coupling", "program": "dft", "known_error": "In our tests on 44 magnetic insulators of 3d metals, HSE06 missed the measured gap, mostly an edge of absorption, by 0.7 eV on average, and was usually too wide."}, "notes": ["Excitations within a partly filled d shell can absorb light far below this gap.", "Coordinates of k are in the reciprocal axes of the conventional cell.", "The remaining notes are on the crystal's structure and ground state.", "r²SCAN+U can choose the wrong magnetic order, or give one to a crystal that really has none."], "structure": {"cell": {"a": 7.569, "b": 7.756, "c": 9.605, "beta": 112.14}, "sites": [["Sr", "2a", 0, 0, 0], ["Fe", "2b", 0.5, 0, 0], ["Fe", "4e", 0.3104, 0.1236, 0.4715], ["P", "4e", 0.1026, 0.0544, 0.7033], ["P", "4e", 0.3875, 0.7048, 0.1932], ["O", "4e", 0.0971, 0.5108, 0.8049], ["O", "4e", 0.1171, 0.1789, 0.5876], ["O", "4e", 0.184, 0.6302, 0.1794], ["O", "4e", 0.2245, 0.1116, 0.865], ["O", "4e", 0.3416, 0.6246, 0.6099], ["O", "4e", 0.4713, 0.578, 0.1141], ["O", "4e", 0.5002, 0.7163, 0.3618]], "relaxed_in": "r²SCAN+U (U = 2.5 eV on Fe)", "starting_structure": "a calculated one from the Materials Project"}, "values": {"band_gap_eV": 4.01, "gap_type": "direct", "valence_top_at": "zone-boundary point k = (0, 0.5, 0)", "conduction_bottom_at": "zone-boundary point k = (0, 0.5, 0)", "least_direct_gap_eV": 4.01, "sizes_of_the_largest_moments_within_atomic_spheres_μB": {"Fe": 3.51}}, "ground_state": {"method": "r²SCAN+U", "program": "dft", "energy_above_hull_meV_per_atom": 0, "band_gap_eV": 3.35, "magnetic_order": "antiferromagnetic"}, "notes_on_the_results": {"notes": ["The valence bands are as high at the zone-boundary point k = (0.5, 0.5, −0.5), to within 0.01 eV.", "The conduction bands are as low at Γ, to within 0.01 eV."]}, "run_times": {"this_property": ["HSE06 single point with band energies (44 atoms, 12 k-points, bands at 4 k-points, spin-polarised): 2.7 min on 16 vCPUs (AMD EPYC)."]}}